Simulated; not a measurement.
{"formula": "Rb3NpTi2O8", "space_group": "P-3m1", "property": "relaxed structure and formation energy", "method": {"name": "r²SCAN", "program": "dft", "known_error": "On compounds of Pa to Cm in our tests, with or without rVV10, it missed over 50 measured formation enthalpies by 0.07 to 0.08 eV per atom and 147 volumes by 2.2% on average."}, "notes": ["A learned potential took the relaxation's first steps, and DFT finished it. No distortion of lower symmetry was looked for, except any that an order of spins or orbitals brings, so the crystal may be unstable against one.", "The values with spin–orbit coupling rest on a further run, with no atom moved and the spins started along c. All the others leave it out. With Pa to Cm we haven't tested the coupling's effect on the formation energy against measurement, and it can differ much between functionals and between programs.", "The hull is built from a list of measured and predicted phases of these elements, in the same method. Most of those were relaxed by a learned potential and then loosely by DFT, which in a few left the potential's cell as it was.", "In our tests the cohesive energies of 22 transition metals missed by 0.4 eV per atom on average, and a compound carries its elements' errors in proportion.", "In our tests the cohesive energies of Th to Cm missed by up to 1 eV per atom.", "A label such as Rb1 counts that element's sites, in the structure's order.", "The formation energy is relative to bcc Rb, α-Np, ω-Ti (lower in r²SCAN than its usual form) and O₂ molecules.", "Our list of phases has no other structure of this formula, so none was compared.", "A partly filled 5f shell has several states in r²SCAN, and a calculation can end in one that is up to 0.1 eV per atom above the lowest, with another gap and another ranking of the magnetic orders.", "The moments on neptunium are the spins alone, without the orbital moment, which opposes the spin and is usually as large or larger. The real moments on neptunium, and their order, may be quite different, or they may vanish.", "Neptunium has no stable isotope, so this crystal is radioactive.", "With spin–orbit coupling a gap in r²SCAN is usually too narrow, so it needn't be nearer the real one than the gap without.", "r²SCAN can choose the wrong magnetic order, or give one to a crystal that really has none."], "caution": "Some of these results are doubtful; see the notes after them.", "structure": {"cell": {"a": 6.045, "c": 7.967}, "sites": [["Rb", "1a", 0, 0, 0], ["Rb", "2d", "1/3", "2/3", 0.2856], ["Np", "1b", 0, 0, 0.5], ["Ti", "2d", "1/3", "2/3", 0.7374], ["O", "2d", "1/3", "2/3", 0.95], ["O", "6i", 0.1654, 0.8346, 0.658]], "relaxed_in": "r²SCAN", "before_relaxation": {"source": "a calculated one from the Alexandria database", "space_group": "P-3m1", "cell": {"a": 6.111, "c": 8.122}, "sites": [["Rb", "1a", 0, 0, 0], ["Rb", "2d", "1/3", "2/3", 0.2747], ["Np", "1b", 0, 0, 0.5], ["Ti", "2d", "1/3", "2/3", 0.73], ["O", "2d", "1/3", "2/3", 0.9414], ["O", "6i", 0.1652, 0.8348, 0.654]]}}, "values": {"formation_energy_eV_per_atom": -2.873, "energy_above_hull_meV_per_atom": 66, "cohesive_energy_eV_per_atom": 5.64, "band_gap_eV": 0.86, "gap_is_direct": true, "least_direct_gap_eV": 0.86, "density_g_per_cm3": 4.72, "volume_Å3_per_atom": 18.01, "magnetic_order": "ferromagnetic", "kind_of_order_is_decided_in_this_method": false, "net_moment_μB_per_formula_unit": 2.0, "formation_energy_with_spin_orbit_eV_per_atom": -2.883, "band_gap_with_spin_orbit_eV": 0.58, "dimensions_of_bonding": 3, "is_polar": false, "nearest_neighbours_Å": {"Ti–O": 1.69, "Np–O": 2.14, "Rb–O": 2.67}, "neighbours": {"Rb1": "12 O (6 at 3.23 and 6 at 3.51 Å)", "Rb2": "7 O (1 at 2.67 and 6 at 3.06 Å) [3 more O at 3.45 Å]", "Np": "6 O at 2.14 Å [NpO₆ octahedron]", "Ti": "4 O (1 at 1.69 and 3 at 1.87 Å) [TiO₄ tetrahedron, uneven bonds]", "O1": "1 Ti at 1.69 Å and 4 Rb (1 at 2.67 and 3 at 3.51 Å)", "O2": "1 Ti at 1.87 Å, 1 Np at 2.14 Å and 3 Rb (2 at 3.06 and 1 at 3.23 Å)"}, "shortest_distances_of_other_pairs_Å": {"Rb–Ti": 3.5, "Rb–Np": 3.89, "Np–Ti": 3.97}, "lowest_mixture_of_other_formulas": [{"formula": "Rb2Ti2O5", "space_group": "C2/m", "share_of_atoms": 0.643, "formation_energy_eV_per_atom": -2.904, "structure_is_by_analogy": true}, {"formula": "Rb2NpO4", "space_group": "I4/mmm", "share_of_atoms": 0.25, "formation_energy_eV_per_atom": -2.708, "structure_is_from": "the Materials Project"}, {"formula": "NpO2", "space_group": "Fm-3m", "share_of_atoms": 0.107, "formation_energy_eV_per_atom": -3.689, "structure_is_from": "the Materials Project"}], "energy_above_that_mixture_meV_per_atom": 66}, "notes_on_the_results": {"notes": ["The lowest orders that were compared lie within 1 meV per magnetic atom of each other, so in this method the crystal would order only below about 10 K, if at all, unless other pairs of spins couple more strongly.", "Through its 6 O, Np shares corners with 6 Ti. Through its 4 O, Ti shares corners with 3 Np. That count leaves out Rb.", "The magnetic order is undecided, since the lowest states are too close to rank with confidence.", "The band gap is direct, at A. Both edges of the gap belong to the majority spin. r²SCAN puts the filled 5f levels of neptunium too high and the empty ones too low, so the real gap may be much wider than r²SCAN's, as it was by 1.5 to 2 eV in our tests of three dioxides.", "A run with spin–orbit coupling can settle in several states, so it was started both afresh and from the saved density of a run without the coupling. The start from the density gives the values with the coupling, since it ended 203 meV per Np atom below the fresh start, which had a gap of 0.12 eV. These starts can't rule out a still lower state. Each run that read the density was on the DFT code, and its time includes a repeat of the run that saved it."]}, "run_times": {"relaxation_and_ground_state": ["The learned potential PET-OMat, first guess at the structure, which DFT may not use (14 atoms): 13 s on 4 vCPUs (AMD EPYC).", "r²SCAN single point, 5 runs: from 8 s (14 atoms, 4×4×4 k-mesh, light settings) to 50 s (14 atoms, 144 k-points, spin-polarised) on 4 vCPUs (Intel Xeon), summing to 2.3 min.", "r²SCAN single point, 7 runs (spin-polarised): from 15 s to 60 s (both of those: 28 atoms, 32 k-points, light settings) on 16 vCPUs (Intel Xeon), summing to 3.9 min.", "r²SCAN relaxation (14 atoms, 100 k-points, spin-polarised, 9 steps): 51 s on 16 vCPUs (Intel Xeon).", "r²SCAN single point with band energies, 2 runs (14 atoms, 144 k-points, spin-polarised): 23 s (bands at 11 k-points) and 35 s (bands at 84 k-points) on 16 vCPUs (Intel Xeon).", "r²SCAN single point with band energies (14 atoms, 4×4×4 k-mesh, bands at 13 k-points, spin-polarised): 41 s on 4 vCPUs (Intel Xeon).", "r²SCAN+SOC single point with band energies, 2 runs (14 atoms, 4×4×4 k-mesh): 70 s (bands at 13 k-points) and 3.7 min (with a search for the band edges over many further k-points) on 16 vCPUs (Intel Xeon).", "r²SCAN+SOC single point with band energies, 2 runs (14 atoms, 4×4×4 k-mesh): 3.6 min (bands at 13 k-points) and 6.2 min (with a search for the band edges over many further k-points) on 4 vCPUs (Intel Xeon).", "Together these used 3.7 vCPU-hours."]}}